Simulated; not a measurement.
{"formula": "RbRh(SO4)2", "space_group": "C2/m", "property": "orbital make-up of the electronic states", "method": {"name": "r²SCAN, with Löwdin's projections of the states", "program": "our DFT code", "known_error": "In our tests on 61 crystals, our DFT code and VASP agreed within 0.05 eV on a centre and 1 point on a share nine times in ten, but another choice of orbitals often changes a share by 10 to 60% of itself, and typically moves a centre by 0.1 eV, or by 0.3 for an early metal's d and 0.7 for a metal's p."}, "notes": ["Our DFT code projects the states on free atoms' orbitals, made orthogonal by Löwdin's method, and our own script averages over energy, so counts and shares are approximate.", "A shell's centre is the mean energy of the middle 80% of its filled states, over all its element's atoms, and its marks are the means around their 10% and 90% points. Its count includes its share of the bonds, so a formally empty shell has one too.", "What a shell has below the lowest energy that is counted, as in the 2s bands of N, O and F, is left out, so its count can be short.", "Energies are from the valence-band top, and states are counted down to −12 eV, or −17 for Rb 4p. A shell may have gaps between its marks, so its centre is a mean and needn't be a level. Weight in a distant band can pull a mark far out, and the centre too.", "The shares of the highest filled and the lowest empty state are means over any states that are degenerate with them. Those within 0.3 eV can differ, since a flatter band nearby can outweigh that state.", "The rest of the states lies in shells that aren't named, such as most elements' outer s, or in no orbital, as between the atoms. Most metals' empty p shells aren't projected on, so their neighbours' counts and shares take in part of that weight.", "These states are calculated without spin–orbit coupling, which would split Rb 4p.", "The remaining notes are on the crystal's structure and ground state.", "In our tests on compounds of Rh, Ir, Pd, Pt or Au with oxygen or a halogen, the gap in r²SCAN was typically 30 to 50% narrower than HSE06's, which may itself be too wide."], "structure": {"cell": {"a": 8.006, "b": 5.196, "c": 8.221, "beta": 97.31}, "sites": [["Rb", "2a", 0, 0, 0], ["Rh", "2c", 0, 0, 0.5], ["S", "4i", 0.381, 0, 0.6872], ["O", "4i", 0.2543, 0, 0.5397], ["O", "4i", 0.3165, 0, 0.8438], ["O", "8j", 0.0086, 0.2668, 0.3198]], "relaxed_in": "r²SCAN", "starting_structure": "a calculated one, made by putting other elements into a structure from the Materials Project or the Crystallography Open Database and relaxing it with the learned potential PET-OMat"}, "values": {"filled_shells": {"Rb 4p": {"electrons_per_atom": 6.0, "centre_eV": -9.15, "lower_mark_eV": -9.2, "upper_mark_eV": -8.7}, "Rh 4d": {"electrons_per_atom": 7.3, "centre_eV": -2.15, "lower_mark_eV": -7.0, "upper_mark_eV": -0.2}, "S 3p": {"electrons_per_atom": 1.2, "centre_eV": -7.44, "lower_mark_eV": -8.7, "upper_mark_eV": -4.0}, "O 2p": {"electrons_per_atom": 4.9, "centre_eV": -4.29, "lower_mark_eV": -8.5, "upper_mark_eV": -1.6}}, "shares_within_0.3_eV_of_the_valence_band_top_percent": {"Rh 4d": 55, "O 2p": 44, "the rest": 2}, "shares_within_0.3_eV_of_the_conduction_band_bottom_percent": {"Rh 4d": 62, "O 2p": 22, "S 3p": 4, "the rest": 12}, "shares_of_the_highest_filled_state_percent": {"Rh 4d": 55, "O 2p": 44, "the rest": 1}, "shares_of_the_lowest_empty_state_percent": {"Rh 4d": 63, "O 2p": 21, "S 3p": 4, "the rest": 13}}, "ground_state": {"method": "r²SCAN", "program": "our DFT code", "energy_above_hull_meV_per_atom": 0, "magnetic_order": "none"}, "notes_on_the_results": {"notes": ["The highest energy at which Rb 4p holds most of the states is −8.91 eV, with no empty range between that and the next filled states."]}, "run_times": {"this_property": ["Our DFT code, r²SCAN single point with density of states (12 atoms, 108 k-points, 1,183-point k-mesh for the density of states): 12 s on 16 vCPUs (AMD EPYC)."]}}